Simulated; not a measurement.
{"formula": "AlGeP", "space_group": "P3m1", "property": "surface energy and band edges", "of": {"face": "(1 0 -1 0)", "terminations": ["AlGe, with AlP at 1.13 Å beneath it as cut", "GeP, with AlP at 1.13 Å beneath it as cut"]}, "method": {"name": "r²SCAN on a slab", "program": "dft"}, "notes": ["The cut breaks 5.3 Al–P (2.39 to 2.40 Å) and 5.3 Ge–Ge (2.42 Å) bonds per nm², for the two new faces together.", "The slab's two sides differ, so its energy and stress are their means, and any pair of numbers is in the order of the terminations.", "The slab is bare and stoichiometric. A learned potential (PET-OMat) chose its cut."], "caution": "Some of these results are doubtful; see the notes after them.", "structure": {"cell": {"a": 3.92, "c": 9.641}, "sites": [["Al", "1a", 0, 0, 0], ["Al", "1b", "1/3", "2/3", 0.3268], ["Ge", "1a", 0, 0, 0.7411], ["Ge", "1c", "2/3", "1/3", 0.6521], ["P", "1b", "1/3", "2/3", 0.0816], ["P", "1c", "2/3", "1/3", 0.4067]], "relaxed_in": "r²SCAN", "starting_structure": "a calculated one from the Alexandria database", "slab": {"atoms": 84, "thickness_A": 23.8, "surface_cell": {"a": 7.84, "b": 9.64, "gamma": 90.0}}}, "values": {"mean_surface_energy_J_per_m2": null, "ionisation_energy_eV": null, "electron_affinity_eV": null}, "ground_state": {"method": "r²SCAN", "program": "dft", "energy_above_hull_meV_per_atom": 63, "magnetic_order": "none"}, "notes_on_the_results": {"notes": ["As cut, the slab has an electric field inside, from a polar cut or from charge that passes between its sides, and it wasn't relaxed. Another termination of this face needn't have one. Such a field tilts a slab's levels, and makes its energy depend on its thickness. So its figures are unreliable, and none is given as a value.", "The remaining notes are on the crystal's structure and ground state.", "At its size, the gap in r²SCAN is typically 20 to 40% too narrow, by our tests, and can be under half the real one."], "on_the_method": {"known_error": "None applies, since it gives no value."}}, "run_times": {"this_property": ["The learned potential PET-OMat, first guess at the structure, which DFT may not use (6 atoms): 6 s on 4 vCPUs (AMD EPYC).", "The learned potential PET-OMat, screening and relaxations of candidate slabs, 6 runs (at most 128 atoms): from 29 s (1 face) to 4.8 min (14 faces) on 16 vCPUs, summing to 9.7 min.", "r²SCAN relaxation in a fixed cell, 8 runs (cell with vacuum): from 23 s (36 atoms, 6 k-points, 6 steps) to 4.7 min (84 atoms, 20 k-points, 8 steps) on 16 vCPUs (AMD EPYC), summing to 15 min.", "r²SCAN single point, 23 runs: from 14 s (18 atoms, 196 k-points, cell with vacuum) to 4.0 min (84 atoms, 42 k-points, cell with vacuum) on 16 vCPUs (AMD EPYC), summing to 34 min.", "r²SCAN single point, 8 runs: from 6 s (6 atoms, 108 k-points) to 63 s (6 atoms, 1,764 k-points) on 4 vCPUs (AMD EPYC), summing to 2.6 min.", "r²SCAN single point (6 atoms, 270 k-points): 20 s on 4 vCPUs (Intel Xeon 6975P-C).", "r²SCAN single point with band energies, 2 runs (bands at 17 k-points, cell with vacuum): 65 s (54 atoms, 15 k-points) and 4.6 min (84 atoms, 42 k-points) on 16 vCPUs (AMD EPYC).", "r²SCAN single point with band energies, 2 runs (6 atoms, bands at 1 k-point): 5 s (81 k-points) and 6 s (144 k-points) on 4 vCPUs (AMD EPYC).", "HSE06 single point, 4 runs: from 9 s (6 atoms, 144 k-points) to 3.1 min (60 atoms, 6 k-points, cell with vacuum) on 16 vCPUs (AMD EPYC), summing to 7.5 min.", "Together these used 20 vCPU-hours.", "These runs were for 8 cuts of its faces together."]}}